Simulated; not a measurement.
{"material": "amorphous Ge₂₇Ga₆Si₆Te₅₁.₂Se₉.₈", "family": "chalcogenide glasses", "design": {"Ge": 27, "As": 0, "Sb": 0, "Si": 6, "Ga": 6, "chalcogens": {"Te": 84, "Se": 16}}, "nominal_atomic_percent": {"Ge": 27, "Ga": 6, "Si": 6, "Te": 51.24, "Se": 9.76}, "method": "A learned potential (a NEP fitted to r²SCAN-D3) cooled 16 melts of about 400 atoms from 1400 K at 0.5 K/ps in LAMMPS. The melts were cooled under 0.1 GPa, which was then released. The densities and neighbours are the potential's, at 300 K, over the 16 that stayed amorphous. The mean coordination counts an atom's neighbours, which lie within 1.18 times the sum of the covalent radii. The neighbours are counted in the same way. The rest are means over small cells, which the potential quenched faster. r²SCAN-D3 in the DFT code relaxed the atoms without spin, in a cell whose volume the potential had set, and HSE06 was run on the result. A gap lies between a cell's highest filled and lowest empty levels at Γ. The gap without tail states leaves about four orbitals per hundred atoms out of each band. The formation energy is from the elements' crystals, with no correction. The quench is many orders of magnitude faster than any real melt's, and the glass has no hydrogen or pores, so a deposited film may be denser or lighter. This composition may crystallise or unmix when it is really melted. In tests r²SCAN-D3 lowered the potential's resting cells by 20 to 75 meV/atom, so the potential's structures are approximate.", "check_against_measurements": {"summary": "This method's density was compared with 44 bulk chalcogenide glasses. It was 5% low on average and 12% low at worst, and a change between any two was off by 4.4% (root mean square). Between like glasses of one series it did no better than keeping the volume of an atom constant. The error follows the composition, for a reason that is unchecked. Ge–As–Se glasses with at most 25% Ge and at least 60% Se were 6 to 10% too light and GeS₂ 12%, while selenides with 33 to 40% Ge were within 2%, glasses with Ga within about 3%, and tellurides 0 to 5% too light. The number density is the same quantity over the known mean mass, so it has the same errors. No deposited film was compared, and nor was any gap, formation energy or coordination number.", "properties": {"density": {"bar": "met", "least_change_taken_as_resolved": "13%"}, "number density": {"bar": "met", "least_change_taken_as_resolved": "13%"}}}, "density_g_per_cm3": {"mean": 4.977, "standard_error": 0.009}, "atoms_per_nm3": {"mean": 30.41, "standard_error": 0.055}, "mean_coordination": {"mean": 2.876, "standard_error": 0.006}, "formation_energy_ev_per_atom": {"mean": -0.05, "standard_error": 0.007}, "r2scan_gap_ev": {"mean": 0.452, "standard_error": 0.032}, "r2scan_gap_without_tail_states_ev": {"mean": 1.052, "standard_error": 0.064}, "hse06_gap_ev": {"mean": 0.708, "standard_error": 0.05}, "hse06_gap_without_tail_states_ev": {"mean": 1.403, "standard_error": 0.078}, "each_glass_density_g_per_cm3": [4.896, 4.942, 5.0, 4.978, 4.999, 5.025, 4.969, 5.022, 4.981, 4.967, 5.01, 4.991, 5.004, 4.976, 4.97, 4.908], "neighbours": {"Ga": {"Ge": {"number": 0.073, "distance_angstrom": 2.522}, "Si": {"number": 0.008, "distance_angstrom": 2.5}, "Se": {"number": 0.797, "distance_angstrom": 2.439}, "Te": {"number": 3.109, "distance_angstrom": 2.653}}, "Ge": {"Ga": {"number": 0.016, "distance_angstrom": 2.522}, "Ge": {"number": 0.441, "distance_angstrom": 2.563}, "Si": {"number": 0.031, "distance_angstrom": 2.419}, "Se": {"number": 0.33, "distance_angstrom": 2.483}, "Te": {"number": 2.861, "distance_angstrom": 2.715}}, "Si": {"Ga": {"number": 0.008, "distance_angstrom": 2.5}, "Ge": {"number": 0.141, "distance_angstrom": 2.419}, "Si": {"number": 0.146, "distance_angstrom": 2.357}, "Se": {"number": 1.211, "distance_angstrom": 2.287}, "Te": {"number": 2.495, "distance_angstrom": 2.54}}, "Se": {"Ga": {"number": 0.49, "distance_angstrom": 2.439}, "Ge": {"number": 0.915, "distance_angstrom": 2.483}, "Si": {"number": 0.745, "distance_angstrom": 2.287}, "Te": {"number": 0.006, "distance_angstrom": 2.711}}, "Te": {"Ga": {"number": 0.364, "distance_angstrom": 2.653}, "Ge": {"number": 1.507, "distance_angstrom": 2.715}, "Si": {"number": 0.292, "distance_angstrom": 2.54}, "Se": {"number": 0.001, "distance_angstrom": 2.711}, "Te": {"number": 0.162, "distance_angstrom": 2.882}}}, "small_cells": {"asked": 6, "relaxed": 6, "with_hse06": 6, "whose_relaxation_ended_early": 0, "with_crystalline_order": 0}, "run_times": ["a learned potential's quench at 0.5 K/ps in LAMMPS, 4 melts to a run, 4 runs (400 atoms): 7,410 to 7,711 s each on 4 vCPUs (Intel Xeon).", "a learned potential's quench of 6 small cells in LAMMPS (80 atoms): 229 s on 4 vCPUs (Intel Xeon).", "r²SCAN-D3 relaxation, 6 runs (78 to 83 atoms): 102 to 400 s each on 16 vCPUs (AMD EPYC, Intel Xeon).", "r²SCAN-D3 single point, 6 runs (78 to 83 atoms): 10 to 13 s each on 16 vCPUs (AMD EPYC).", "HSE06 single point, 6 runs (78 to 83 atoms): 29 to 63 s each on 16 vCPUs (AMD EPYC, Intel Xeon)."]}